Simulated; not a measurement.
{"formula": "BiNbO4", "space_group": "Pnna", "property": "relaxed structure and ground state", "method": {"name": "LDA", "program": "dft", "in_general": "The crystal is relaxed with density functional theory in a plane-wave PAW code, using LDA, the local density approximation, with spin. DFT starts from a learned potential's guess (PET-MAD or PET-OMat) where that lies near the starting structure, and from the starting structure too where the guess goes far. A few collinear magnetic orders are tried wherever a moment survives, and the relaxation keeps the starting symmetry unless such an order lowers it. All this is at 0 K, for perfectly ordered crystals, without zero-point energy, spin–orbit coupling, a Hubbard U or long-range dispersion forces.", "caveats": ["Spin–orbit coupling, which is left out, may narrow this gap. In our tests on 266 insulators with bismuth, pooled over methods from PBE and r²SCAN to hybrids and G₀W₀, it took 0.45 eV off the gap in the median, and up to 1.7.", "Its PAW files were made for PBE, and in tests two programs' LDA formation energies typically differed by 0.01 eV per atom, and by 0.02 in oxides."]}, "values": {"volume_Å3_per_atom": 13.37, "density_g_per_cm3": 7.57, "formation_energy_eV_per_atom": -2.418, "band_gap_eV": 2.95, "least_direct_gap_eV": 3.03, "magnetic_order": "none"}, "structure": {"cell": {"a": 5.621, "b": 11.558, "c": 4.939}, "sites": [["Bi", "4c", 0.25, 0, 0.2275], ["Nb", "4d", 0.648, 0.25, 0.25], ["O", "8e", 0.0811, 0.0989, 0.917], ["O", "8e", 0.1411, 0.6919, 0.007]], "relaxed_in": "LDA", "starting_structure": "a measured one from the Crystallography Open Database", "before_relaxation": {"space_group": "Pnna", "cell": {"a": 5.683, "b": 11.717, "c": 4.985}, "sites": [["Bi", "4c", 0.25, 0, 0.2186], ["Nb", "4d", 0.6502, 0.25, 0.25], ["O", "8e", 0.083, 0.097, 0.907], ["O", "8e", 0.145, 0.686, 0.005]]}}, "measured": ["Measured at an unlisted temperature: a = 5.683 Å, b = 11.717 Å and c = 4.985 Å (Lee et al., Journal of Solid State Chemistry 174, 310, 2003; COD 1532718). The relaxed volume is 3.3% smaller. In the measured cell, the relaxed fractional coordinates put every atom within 0.08 Å of its measured place."], "notes_on_the_results": {"notes": ["Relaxed BiNbO₄: space group Pnna, 24 atoms in the primitive cell, 13.37 Å³ per atom, 7.57 g/cm³", "Neighbours: Bi has 6 O (2 at 2.14, 2 at 2.30 and 2 at 2.65 Å). Nb has 6 O (2 at 1.86, 2 at 1.97 and 2 at 2.13 Å) [NbO₆ octahedron, uneven bonds, angles 79 to 101°]. O1 has 1 Nb at 1.97 Å and 2 Bi at 2.14 and 2.30 Å. O2 has 2 Nb at 1.86 and 2.13 Å (139° apart) and 1 Bi at 2.65 Å. The shortest Bi–Bi distance is 3.60 Å, Bi–Nb 3.66 Å and Nb–Nb 3.74 Å.", "Formation energy: −2.418 eV per atom, from rhombohedral Bi (space group R-3m), bcc Nb (space group Im-3m) and O₂ molecules.", "Magnetism: no moments survive from a start with parallel spins.", "Band gap (LDA): 2.95 eV, indirect, from Γ to a point near k = (0.24, 0, 0). At their nearest, the two edges' k-points lie 0.27 Å⁻¹ apart. The least direct gap is 3.03 eV, at a point near k = (0.16, 0, 0). Spin–orbit coupling, which is left out, may narrow this gap. In our tests on 266 insulators with bismuth, pooled over methods from PBE and r²SCAN to hybrids and G₀W₀, it took 0.45 eV off the gap in the median, and up to 1.7. Here k is in the reciprocal axes of the conventional cell."]}, "run_times": {"this_calculation": ["LDA single point, 2 runs (24 atoms): 18 s (120 k-points) and 60 s (36 k-points, spin-polarised) on 4 vCPUs (Intel Xeon).", "LDA relaxation (24 atoms, 36 k-points, 7 steps): 73 s on 4 vCPUs (Intel Xeon).", "LDA single point with band energies (24 atoms, 36 k-points, bands at 71 k-points): 10 s on 16 vCPUs (Intel Xeon).", "LDA single point with band energies, 2 runs (24 atoms, 36 k-points): 14 s (bands at 16 k-points) and 17 s (bands at 25 k-points) on 4 vCPUs (Intel Xeon).", "Together these used 15 vCPU-minutes."]}}